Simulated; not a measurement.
{"formula": "V5Al2C3", "space_group": "R-3m", "property": "plasma frequency and Fermi velocity", "method": {"name": "r²SCAN", "program": "The DFT code and BoltzTraP2 26.3.1", "known_error": "In our tests on 28 metals, its plasma frequencies missed the measured ones by 13% in the median and were mostly too high, most of all in the magnets Fe and FeSn, at 1.7 and 2.6 times the measured."}, "notes": ["BoltzTraP2 interpolated the bands from 504 irreducible k-points. The sums over the Fermi surface are at 300 K, without spin–orbit coupling. The plasma frequency is Drude's, unscreened. All electrons are taken to have one mean free path λ, which isn't calculated. Correlations that make electrons heavier are left out."], "values": {"plasma_frequency_eV": 3.44, "rms_fermi_velocity_1e5_m_per_s": 3.24, "resistivity_times_mean_free_path_1e-16_ohm_m2": 15.5, "lowest_plasma_frequency_eV": 1.28, "highest_plasma_frequency_eV": 4.12, "resistivity_times_mean_free_path_along_best_axis_1e-16_ohm_m2": 11.2, "resistivity_times_mean_free_path_along_worst_axis_1e-16_ohm_m2": 69.1}, "structure": {"cell": {"a": 2.899, "c": 46.42}, "sites": [["V", "3a", 0, 0, 0], ["V", "6c", 0, 0, 0.1907], ["V", "6c", 0, 0, 0.2836], ["Al", "6c", 0, 0, 0.0962], ["C", "3b", 0, 0, 0.5], ["C", "6c", 0, 0, 0.3599]], "relaxed_in": "r²SCAN", "starting_structure": "a calculated one, made by putting other elements into a structure from the Materials Project or the Crystallography Open Database and relaxing it with the learned potential PET-OMat"}, "ground_state": {"method": "r²SCAN", "program": "dft", "energy_above_hull_meV_per_atom": 3, "magnetic_order": "none"}, "notes_on_the_results": {"notes": ["The plasma frequency is 4.12 eV in the ab plane and 1.28 along c, with a root mean square of 3.44.", "The resistivity times λ is 11.2 × 10⁻¹⁶ Ω m² in the ab plane and 69.1 along c, with a harmonic mean of 15.5."]}, "run_times": {"this_property": ["r²SCAN single point with band energies (10 atoms, 392 k-points, bands at 70 k-points): 10 s on 4 vCPUs (AMD EPYC).", "r²SCAN single point with band energies, 4 runs (10 atoms, 392 k-points): from 6 s (bands at 228 k-points) to 11 s (bands at 504 k-points) on 16 vCPUs (AMD EPYC), summing to 33 s.", "BoltzTraP2, band interpolation and Boltzmann transport, 3 runs (10 atoms): from 4 s (6 bands, 70 irreducible k-points) to 5 s (7 bands, 504 irreducible k-points) on 4 vCPUs (AMD EPYC), summing to 13 s.", "Together these used 10 vCPU-minutes."]}}